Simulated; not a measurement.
{"formula": "Sr2Ca2Bi2Se", "space_group": "I4/mmm", "property": "refractive index and optical absorption", "method": {"name": "r²SCAN+rVV10 by independent particles, moved to HSE06's gap, without excitons, local fields, phonons or spin–orbit coupling", "program": "dft", "known_error": "In our test on PbTe, whose gap spin–orbit coupling nearly closes, this method falsely made it a solar cell of 28% efficiency."}, "notes": ["If p, d or f levels of Bi form a band edge, spin–orbit coupling mixes them, which can shrink the spread between polarisations.", "The onsets share the error of HSE06's gap. In our tests on 56 compounds of Tl, Pb or Bi, HSE06 without spin–orbit coupling missed the measured gap by 0.5 eV on average, and was usually too wide.", "The remaining notes are on the crystal's structure and ground state.", "The ground state's two gaps alone don't show whether spin–orbit coupling has inverted the bands.", "Without spin–orbit coupling, the gap in r²SCAN+rVV10 of a compound of Pb, Bi or Po can be far wider than the real one, as it is in PbTe and Bi₂Te₃.", "With spin–orbit coupling a gap in r²SCAN+rVV10 is usually too narrow, unless the bands are inverted, so it needn't be nearer the real one than the gap without."], "caution": "Some of these results are doubtful; see the notes after them.", "values": {"refractive_index_at_long_wavelengths": 3.17, "electronic_permittivity": 10.0, "refractive_index_at_589_nm": 3.77, "refractive_index_at_589_nm_by_polarisation": {"across c": 3.74, "along c": 3.87}, "birefringence_at_long_wavelengths": 0.141, "birefringence_at_589_nm": 0.13, "abbe_number": null, "onset_of_direct_absorption_at_1_per_μm_eV": 1.15, "onset_above_band_gap_eV": 0.2, "onset_of_direct_absorption_at_10_per_μm_eV": 1.59, "direct_absorption_at_589_nm_per_μm": 23, "efficiency_of_an_ideal_solar_cell_0.5_μm_thick_by_direct_absorption_percent": 26.5}, "structure": {"cell": {"a": 5.328, "c": 17.425}, "sites": [["Sr", "4e", 0, 0, 0.1771], ["Ca", "4c", 0, 0.5, 0], ["Bi", "4e", 0, 0, 0.3696], ["Se", "2a", 0, 0, 0]], "relaxed_in": "r²SCAN+rVV10", "starting_structure": "a calculated one from the Alexandria database"}, "ground_state": {"method": "r²SCAN+rVV10", "program": "dft", "energy_above_hull_meV_per_atom": 77, "magnetic_order": "none"}, "notes_on_the_results": {"notes": ["Spin–orbit coupling takes much of HSE06's gap, so this spectrum, which lacks it, may be far from the real one.", "Every transition is moved down by 0.01 eV, which makes the least direct gap 0.95 eV, as in HSE06. That is also its band gap.", "The transition across r²SCAN+rVV10's least direct gap, at Γ, is allowed: its Kane energy 2|p|²/m is 2.78 eV, as a mean over polarisations (0.00 across c and 8.3 along c).", "Some polarisation reaches 1 per μm at 1.01 eV, and at 1.19 eV all of them do, a spread of 0.18 eV. By axis, it is first reached at 1.19 eV across c and 1.01 eV along c.", "Up to 8 eV, the mean ε₂, smoothed by 0.1 eV, has peaks of 14 at 2.7 eV and 10 at 4.1 eV.", "Light of 589 nm lies above the direct gap, so the index there is the real part of a complex one, which we haven't tested and which can change fast with the wavelength. The mean index doesn't rise from 656 nm to 486, where it is 3.81 and 3.45, so it has no Abbe number.", "Sunlight (AM1.5G) offers 51.0 mA/cm² above the band gap of 0.95 eV, of which a film 500 nm thick on a mirror, with no reflection at its front, absorbs 43.8. With only the radiative loss of a perfect absorber with that gap, a film's efficiency would be 26.5%.", "Spin–orbit coupling, which is left out, narrows the least direct gap by 0.48 eV, and may move the onsets by as much. A solar cell's efficiency could be far from this one.", "Spin–orbit coupling may invert these bands, which would make this spectrum's edge false."]}, "run_times": {"this_property": ["HSE06 single point with band energies (7 atoms, 75 k-points, bands at 1 k-point): 22 s on 16 vCPUs (Intel Xeon).", "r²SCAN+rVV10 single point with independent-particle optics (7 atoms, 147 k-points, 106 bands, k·p interpolation between the k-points): 82 s on 4 vCPUs (Intel Xeon).", "r²SCAN+rVV10 single point with independent-particle optics (7 atoms, 147 k-points, 1 k-point for the optics, 33 empty bands): 47 s on 4 vCPUs (Intel Xeon).", "Together these used 14 vCPU-minutes."]}}